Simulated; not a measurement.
{"formula": "Na3PaSn2Te6", "space_group": "C2/m", "property": "electric field gradients and quadrupole couplings", "method": {"name": "r²SCAN+rVV10", "program": "dft", "known_error": "In our tests on 74 crystals, 83 quadrupole couplings of various elements lay typically 10% from the measured ones, and within 25% four times in five, though small ones can be far off."}, "notes": ["The gradients are for atoms at rest. Vzz is the tensor's principal value of largest size. A coupling is the size of eQVzz/h, for the isotope's tabulated quadrupole moment Q (Stone, IAEA, INDC(NDS)-0833, 2021). A site's number counts its element's sites in the structure's order. The gradients are calculated with harder PAW data than usual, which can change the gradients at elements other than Pa by about a tenth.", "Spin–orbit coupling is left out, which can move the gradients at and beside Pa, Sn and Te. In our tests it moved some heavy elements' by next to nothing, and Bi's in Bi₂Se₃ by over half.", "The remaining notes are on the crystal's structure and ground state.", "Few compounds of Pa have been made, so a missing competing phase is likelier than usual.", "Without spin–orbit coupling, a narrow gap in r²SCAN+rVV10 of a compound of Sb, Te, Hg or Tl can be too wide as well as too narrow.", "With spin–orbit coupling a gap in r²SCAN+rVV10 is usually too narrow, so it needn't be nearer the real one than the gap without."], "values": {"sites": {"Na1": {"Vzz_1e21_V_per_m2": 0.38, "asymmetry": 0.53, "isotope": "23Na", "quadrupole_coupling_size_MHz": 0.947, "highest_NQR_line_MHz": 0.496}, "Na2": {"Vzz_1e21_V_per_m2": -0.178, "asymmetry": 0.2, "isotope": "23Na", "quadrupole_coupling_size_MHz": 0.447, "highest_NQR_line_MHz": 0.225}, "Pa": {"Vzz_1e21_V_per_m2": 8.42, "asymmetry": 0.05, "Vzz_axis": "at 55° to its shortest bond (to Te)"}, "Sn": {"Vzz_1e21_V_per_m2": -1.46, "asymmetry": 0.16}, "Te1": {"Vzz_1e21_V_per_m2": -15.6, "asymmetry": 0.05}, "Te2": {"Vzz_1e21_V_per_m2": -14.1, "asymmetry": 0.06}}}, "structure": {"cell": {"a": 7.821, "b": 13.558, "c": 7.687, "beta": 109.9}, "sites": [["Na", "2a", 0, 0, 0], ["Na", "4g", 0, 0.3266, 0], ["Pa", "2d", 0, 0.5, 0.5], ["Sn", "4h", 0, 0.1652, 0.5], ["Te", "4i", 0.2594, 0, 0.7343], ["Te", "8j", 0.2376, 0.3402, 0.7341]], "relaxed_in": "r²SCAN+rVV10", "starting_structure": "a calculated one from the Alexandria database"}, "ground_state": {"method": "r²SCAN+rVV10", "program": "dft", "energy_above_hull_meV_per_atom": 0, "magnetic_order": "none"}, "run_times": {"this_property": ["r²SCAN+rVV10 single point with electric field gradients (12 atoms, 5×5×5 k-mesh, 800 eV cutoff): 54 s on 16 vCPUs (Intel Xeon)."]}}